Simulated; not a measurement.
{"formula": "SrMg2PtGa", "space_group": "I4mm", "property": "electric field gradients and quadrupole couplings", "method": {"name": "r²SCAN", "program": "dft", "known_error": "These runs use's own PAW data, which differ from the ground state's."}, "notes": ["The gradients are for atoms at rest. Vzz is the tensor's principal value of largest size. A coupling is the size of eQVzz/h, for the isotope's tabulated quadrupole moment Q (Stone, IAEA, INDC(NDS)-0833, 2021).", "Spin–orbit coupling is left out, which can move the gradients at and beside Pt. In our tests it moved some heavy elements' by next to nothing, and Bi's in Bi₂Se₃ by over half.", "We haven't compared a gradient at Pt with measurement, so the known error doesn't cover it."], "caution": "Some of these results are doubtful; see the notes after them.", "structure": {"cell": {"a": 4.435, "c": 11.67}, "sites": [["Sr", "2a", 0, 0, 0], ["Mg", "4b", 0, 0.5, 0.2411], ["Pt", "2a", 0, 0, 0.6086], ["Ga", "2a", 0, 0, 0.3956]], "relaxed_in": "r²SCAN", "starting_structure": "a calculated one from the Open Quantum Materials Database"}, "values": {"sites": {"Sr": {"Vzz_1e21_V_per_m2": 5.52, "asymmetry": 0.0, "isotope": "87Sr", "quadrupole_coupling_size_MHz": 40.7, "highest_NQR_line_MHz": 6.78}, "Mg": {"Vzz_1e21_V_per_m2": -1.01, "asymmetry": 0.54, "isotope": "25Mg", "quadrupole_coupling_size_MHz": 4.88, "highest_NQR_line_MHz": 1.39}, "Pt": {"Vzz_1e21_V_per_m2": -15.3, "asymmetry": 0.0, "Vzz_axis": "along c (towards a neighbouring Ga)"}, "Ga": {"Vzz_1e21_V_per_m2": -5.85, "asymmetry": 0.0, "isotope": "69Ga", "quadrupole_coupling_size_MHz": 24.2, "highest_NQR_line_MHz": 12.1}}}, "ground_state": {"method": "r²SCAN", "program": "dft", "energy_above_hull_meV_per_atom": 54, "magnetic_order": "none"}, "notes_on_the_results": {"notes": ["By Löwdin's projections in the DFT code, Pt's d orbitals hold 9.34 electrons, and dxy + dx²−y² − (dxz + dyz)/2 − dz² is +0.10, with z along the axis of Vzz. These counts move charge from anions to cations, so they compare only between sites with like neighbours, and to about 0.03 electron. A positive imbalance makes Vzz more positive, but uneven p orbitals, which aren't counted, often outweigh it.", "The gradient at Pt is what is left of large parts that cancel.", "At Sr, Mg and Ga, a coarser mesh of k-points may change the gradient by up to a quarter, or by 0.04 × 10²¹ V/m² where it is small."]}, "run_times": {"this_property": ["r²SCAN single point with electric field gradients (5 atoms, 4,000 k-points): 80 s on 4 vCPUs (Intel Xeon).", "r²SCAN single point with electric field gradients on a coarser k-mesh as a check (5 atoms, 1,600 k-points): 38 s on 4 vCPUs (Intel Xeon).", "r²SCAN single point (5 atoms, 864 k-points): 25 s on 4 vCPUs (AMD EPYC).", "Together these used 9.5 vCPU-minutes."]}}